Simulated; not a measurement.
{"formula": "V3AuC2", "space_group": "P6_3/mmc", "property": "Mössbauer parameters", "of": {"nucleus": "197Au"}, "method": {"name": "r²SCAN", "program": "dft", "known_error": "Those of linear gold(I) were 11 to 38% too small, and those of square-planar gold(III) up to 1.9 mm/s off, most of all where the measured one is near zero."}, "notes": ["Spin–orbit coupling is left out, which can move the gradients at and beside Au. In our tests it moved some heavy elements' by next to nothing, and Bi's in Bi₂Se₃ by over half.", "The line was fitted to shifts from −1.47 to +2.45 mm/s, so one outside that range may be further off."], "structure": {"cell": {"a": 2.952, "c": 17.971}, "sites": [["V", "2a", 0, 0, 0], ["V", "4f", "1/3", "2/3", 0.1238], ["Au", "2b", 0, 0, 0.25], ["C", "4f", "1/3", "2/3", 0.5691]], "relaxed_in": "r²SCAN", "starting_structure": "a calculated one from the Open Quantum Materials Database"}, "values": {"sites": {"Au": {"isomer_shift_mm_per_s": null, "quadrupole_splitting_mm_per_s": -1.74, "Vzz_1e21_V_per_m2": -16.4, "asymmetry": 0, "Vzz_axis": "along c"}}}, "ground_state": {"method": "r²SCAN", "program": "dft", "energy_above_hull_meV_per_atom": 48, "magnetic_order": "none"}, "notes_on_the_results": {"notes": ["The parameters are for atoms at rest. Velocities are for the γ ray of 77.3 keV. The splitting has the sign of eQVzz, for the ground level's tabulated quadrupole moment Q of +547 mb (Stone, IAEA, INDC(NDS)-0833, 2021).", "At Au the isomer shift comes out as +2.48 mm/s.", "By Löwdin's projections in the DFT code, Au's d orbitals hold 9.62 electrons, and dxy + dx²−y² − (dxz + dyz)/2 − dz² is +0.05, with z along the axis of Vzz. These counts move charge from anions to cations, so they compare only between sites with like neighbours, and to about 0.03 electron. A positive imbalance makes Vzz more positive, but uneven p orbitals, which aren't counted, often outweigh it.", "The isomer shift is against a source in Pt, from the density at the nucleus by a straight line that is fitted to the measured shifts of 12 sites. It misses those by nearly a fifth of their range, so the shift isn't given as a value."]}, "run_times": {"this_property": ["r²SCAN single point with electric field gradients (12 atoms, 1,936 k-points): 91 s on 4 vCPUs (Intel Xeon).", "r²SCAN single point with electric field gradients on a coarser k-mesh as a check (12 atoms, 867 k-points): 34 s on 4 vCPUs (Intel Xeon).", "r²SCAN single point (12 atoms, 867 k-points): 18 s on 4 vCPUs (AMD EPYC).", "Together these used 9.5 vCPU-minutes."]}}